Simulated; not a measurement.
{"formula": "YbSnTeO6", "space_group": "P312", "property": "magnetic ground state among collinear orders", "method": {"name": "r²SCAN", "program": "dft", "known_error": "On compounds of Ce, Yb and the actinides in our tests, it told rightly whether a magnet has a net moment or is an antiferromagnet in 29 of 41, and gave moments to 30 of 43 that have no magnetic order. Its competing phases and elements may have used any of our builds. Put on one zero, their energies agreed within 0.13 meV per atom in nine of ten, but about one magnetic run in fifty ended in another state."}, "notes": ["The moments are spins alone, and a site's is that within a sphere whose radius is about 0.4 of its atom's shortest bond.", "The values with spin–orbit coupling rest on a further run, with no atom moved and the spins started along c. All the others leave it out.", "r²SCAN binds trivalent Yb too weakly, by about 0.6 eV for each Yb atom beyond its usual error, and divalent YbCl₂ by 0.4, in our tests against measurement. It also puts Yb's filled 4f levels too high, which narrows the gap of a compound of divalent Yb or closes it.", "r²SCAN can give a metal moments that are too large, or that the real one lacks, and can choose the wrong order."], "caution": "Some of these results are doubtful; see the notes after them.", "values": {"magnetic_order": "antiferromagnetic", "kind_of_order_is_decided_in_this_method": false, "net_moment_μB_per_formula_unit": 0.0, "site_moments_μB": {"Yb": [0.36, -0.36]}, "with_spin_orbit": {"sizes_of_spin_moments_μB": {"Yb": 0.23}}, "without_it_on_the_same_k_points": {"sizes_of_spin_moments_μB": {"Yb": 0.35}}, "list_of_orders": [{"order": "the ground state's order (spins opposed in none of the Yb–Yb pairs at 4.91 Å and 2/3 at 5.33 Å)", "energy_meV_per_magnetic_atom": -1.8}, {"order": "spins opposed in all of the Yb–Yb pairs at 4.91 Å and 2/3 at 5.33 Å", "energy_meV_per_magnetic_atom": -0.4}, {"order": "parallel spins", "energy_meV_per_magnetic_atom": 0}, {"order": "spins opposed in all of the Yb–Yb pairs at 4.91 Å and none at 5.33 Å", "energy_meV_per_magnetic_atom": 0.5}]}, "structure": {"cell": {"a": 5.334, "c": 4.913}, "sites": [["Yb", "1a", 0, 0, 0], ["Sn", "1d", "1/3", "2/3", 0.5], ["Te", "1f", "2/3", "1/3", 0.5], ["O", "6l", 0.3688, 0.0139, 0.7224]], "relaxed_in": "r²SCAN", "starting_structure": "a calculated one from the Alexandria database"}, "ground_state": {"method": "r²SCAN", "program": "dft", "energy_above_hull_meV_per_atom": 116}, "notes_on_the_results": {"notes": ["By their coarse meshes of k-points, the list's energies can be several meV off.", "The magnetic order is undecided, since the lowest states are too close to rank with confidence. The values are for one of them. Spins are parallel out to 4.91 Å, and opposed in 2/3 of the Yb–Yb pairs at 5.33 Å and in 2/3 at 7.25 Å. The spins form alternating (100) layers, 4.6 Å apart.", "This is the lowest state found from seven collinear starts. The list's distances and energies, per Yb, are from rougher runs with fewer k-points, on the structure relaxed from parallel spins. With the full k-points, and relaxed only where that promised a gain, this state lies 2.4 meV per Yb below parallel spins. Relaxing this order promised next to no gain, so its structure is the one to which the parallel start relaxed. The list leaves out the state without moments, which lies at +40.", "With an open 4f shell on Yb, the crystal may really have a gap: in our tests r²SCAN left none in NaYbS₂, to which HSE06 gave 2.2 eV.", "Spin–orbit coupling takes the ground state's density of states at the Fermi level from 0.45 to 0.55 per eV per atom."]}}